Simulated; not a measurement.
{"formula": "BaTaVO6", "space_group": "P3", "property": "spontaneous polarisation and its reversal", "method": {"name": "r²SCAN, by the Berry phase along a path from a relaxed non-polar structure, at 0 K", "program": "The DFT code, with our own scripts for that structure, the path, the branch and the barrier", "known_error": "In our tests on 22 ferroelectric phases, the polarisation at 0 K was typically 28% from the one measured at finite temperature and usually too high, by half or more in all five with barriers under 5 meV per atom. At worst it was 6.6 times the measured one in SrBi₂Ta₂O₉ and 3.5 times in Sn₂P₂S₆, or 1.9 and 2.3 times other published values, which we took up only after seeing those misses. No measurement tests the barrier or the field."}, "notes": ["The polarisation is the change from the reference, a non-polar structure halfway to the reversed crystal, on the one branch that the Berry phase follows over 5 points of a path from there to the crystal, which are interpolated and not relaxed. It is the charge that this route carries, and one that moves other atoms, or turns whole molecules, can give another size or the opposite sign.", "The reference was relaxed with its symmetry held, and is given with its own axes, origin and order of sites.", "The shifts of the crystal's sites run from the reference to the crystal, and are measured from the mean of the O atoms.", "The reference is the top of the path. Another route could be easier.", "The ideal field comes from the path's steepest slope of the energy against the polarisation, with the whole crystal turning over at once. Real crystals switch at far lower fields, by moving the walls between domains, if they don't break down first.", "Of four far references that were found, DFT was given only the one that a learned potential, PET-OMat, chose after relaxing each itself. No value here is the potential's.", "References were sought only in the crystal's primitive cell. An antipolar order that needs a larger cell wasn't tried, and could lie far lower, even below the crystal.", "The values leave out spin–orbit coupling.", "The remaining notes are on the crystal's structure and ground state.", "In our tests on thirteen oxides of pentavalent V, the gap in r²SCAN was from 13% narrower than the measured one to 30% wider, and more often wider."], "caution": "Some of these results are doubtful; see the notes after them.", "structure": {"cell": {"a": 5.196, "c": 5.696}, "sites": [["Ba", "1a", 0, 0, 0], ["Ta", "1b", "1/3", "2/3", 0.4582], ["V", "1c", "2/3", "1/3", 0.5405], ["O", "3d", 0.398, 0.0158, 0.3049], ["O", "3d", 0.4083, 0.3977, 0.6917]], "relaxed_in": "r²SCAN", "starting_structure": "a calculated one from the Alexandria database"}, "values": {"spontaneous_polarisation_μC_per_cm2": 4.5, "switching_barrier_upper_bound_meV_per_atom": 17.9, "polar_well_depth_upper_bound_meV_per_atom": 17.9, "ideal_switching_field_upper_bound_MV_per_cm": 67.1, "its_components_along_the_axes_μC_per_cm2": {"c": 4.5}, "quanta_between_branches_μC_per_cm2": {"c": 68.5}, "shifts_along_the_polarisation_Å": {"Ba": 0.01, "Ta": -0.23, "V": 0.24, "O1": 0.01, "O2": -0.01}, "reference_band_gap_eV": 2.22, "reference_energy_above_the_crystal_meV_per_atom": 17.9, "reference_structure": {"space_group": "P312", "cell": {"a": 5.185, "c": 5.677}, "sites": [["Ba", "1a", 0, 0, 0], ["Ta", "1d", "1/3", "2/3", 0.5], ["V", "1f", "2/3", "1/3", 0.5], ["O", "6l", 0.4093, 0.0141, 0.3057]]}}, "ground_state": {"method": "r²SCAN", "program": "dft", "energy_above_hull_meV_per_atom": 78, "magnetic_order": "none"}, "notes_on_the_results": {"notes": ["The path has a gap at every point that was calculated.", "The search went on to far references, which take a large shear, or a shift of over 1.2 Å for some atom or 0.56 Å as a root mean square, but any that DFT was given couldn't be relaxed, or changed too far as it relaxed."]}, "run_times": {"this_property": ["r²SCAN relaxation (9 atoms, 81 k-points, 6 steps): 11 s on 4 vCPUs (AMD EPYC).", "r²SCAN relaxation, 3 runs (9 atoms): from 9 s (90 k-points, 5 steps) to 20 s (80 k-points, 16 steps) on 16 vCPUs (AMD EPYC), summing to 43 s.", "r²SCAN single point (9 atoms, 7×7×7 k-mesh): 13 s on 4 vCPUs (AMD EPYC).", "r²SCAN single point with band energies, 3 runs (9 atoms, 81 k-points): from 8 s (bands at 21 k-points) to 14 s (bands at 66 k-points) on 4 vCPUs (AMD EPYC), summing to 32 s.", "r²SCAN single point with Berry-phase polarisation, 5 runs (9 atoms, 294 k-points): 13 to 15 s each on 4 vCPUs (AMD EPYC), summing to 70 s.", "The learned potential PET-OMat, screening of polarisation-switching paths (9 atoms, 4 paths): 26 s on 4 vCPUs (AMD EPYC).", "Together these used 22 vCPU-minutes."]}}